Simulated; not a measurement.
{"material": "Sr₀.₅Pb₀.₅Zr₀.₇₅Ti₀.₂₅O₃/BaZr₀.₂₅Hf₀.₇₅O₃ on BaZr₀.₂₅Hf₀.₇₅O₃(001)", "family": "junctions of perovskite oxides", "design": {"substrate": "BaZr0.25Hf0.75O3", "face": "001", "first": "Sr0.5Pb0.5Zr0.75Ti0.25O3", "second": "BaZr0.25Hf0.75O3"}, "junction": "Sr₀.₅Pb₀.₅Zr₀.₇₅Ti₀.₂₅O₃/BaZr₀.₂₅Hf₀.₇₅O₃ on BaZr₀.₂₅Hf₀.₇₅O₃(001)", "structure": "perovskite", "substrate": "BaZr₀.₂₅Hf₀.₇₅O₃", "face": "(001)", "method": {"program": "dft", "version": "0.2.0 for most permittivities and relaxations of superlattices", "settings": "PAW at 520 eV. Each layer is relaxed in r²SCAN as a strained bulk crystal. Its band edges are those of a dielectric-dependent hybrid, which is PBE0 with its share of exact exchange set once to the inverse of the layer's electronic permittivity in r²SCAN. r²SCAN adds the shifts from a finer k-mesh and from spin–orbit coupling. The potentials at the atoms of an r²SCAN superlattice line up the two layers, whose middles are held while the interfaces relax, and the barriers are the mean of its two interfaces'."}, "check_against_measurements": {"summary": "The barrier for holes was compared with five measured junctions (Schafranek et al., 2011; Treske et al., 2015; Baniecki et al., 2017; Kim et al., 2019; Hoffmann et al., 2026), which are too few for a verdict. Two of the five are photoemission values that their authors think 0.3 and 0.4 eV too small, and two more junctions were left out since laboratories disagree. Its mean error was 0.58 eV in a value, more than the measured values' mean size of 0.34 eV, and 0.43 eV in a change between two junctions, which beats predicting no change (0.73 eV) only through one of the five. Two barriers calculated as 1.1 eV were measured as 0.16 and 0.30 eV, and one calculated as −0.54 eV as 0.15 eV. HSE06, which hadn't been chosen beforehand, did better on the same five, with 0.37 eV in a value and 0.16 eV in a change. The barrier for electrons did worse than predicting no change, with a mean error of 1.2 eV on six junctions, whose values were derived from valence offsets and gaps, or from tunnelling fits that their authors call underestimates (Kim et al., 2017 and 2019; Cho et al., 2021). Alloys and the gaps are unchecked.", "properties": {"barrier for holes": {"bar": "missed, with too few cases, an error in a change of 0.43 eV, against a bar of 0.35 and 0.73 for predicting no change, and an error in a value of 0.58 eV, against a bar of 0.17", "least_change_taken_as_resolved": "0.75 eV"}}, "failed": {"barrier for electrons": "an error in a change of 0.83 eV, against a bar of 0.13 and 0.27 for predicting no change"}}, "warnings": "An alloy is one small ordered cell, the interfaces are undoped, and the atoms don't vibrate. Whether a layer could be grown, or would relax its strain, separate or take another structure, is untested. Each bulk layer keeps a centre of inversion, so a ferroelectric is calculated unpolarised. The superlattice's free planes can polarise. In five junctions with a titanate, barring their moves in the plane changed the r²SCAN line-up by up to 0.05 eV. Relaxed in the DFT code's r²SCAN, eleven alloys' lattice constants lay from 0.1% below to 0.8% above the interpolated ones, so an alloy's strains can be out by that much. Two B cations in equal amounts are in rock-salt order, whose gap may be far from a random alloy's. The layers share an AO plane at one interface and a BO₂ plane at the other, and the barriers are the mean of the two. Those planes leave no charge even where the cations' valences differ, so any electron gas is left out.", "definitions": "The barrier for electrons is the second layer's conduction edge less the first's, and that for holes is the first's valence edge less the second's. Of the four methods, the last is the result, and the only one that the check against measurements speaks of. The substrate only sets the lattice in the plane. Strain is positive under tension, against a lattice that in an alloy is interpolated linearly between calculated ones.", "barriers_from_the_first_layer_into_the_second_eV": {"r²SCAN": {"electrons": 1.055, "holes": 0.611}, "HSE06": {"electrons": 0.889, "holes": 0.88}, "dielectric-dependent hybrid": {"electrons": 1.037, "holes": 1.059}, "that hybrid with spin–orbit coupling": {"electrons": 1.008, "holes": 1.057}}, "calculated_alignment": "straddling (type I)", "layers": [{"material": "Sr₀.₅Pb₀.₅Zr₀.₇₅Ti₀.₂₅O₃", "is_an_ordered_model_of_an_alloy": true, "strains_along_the_cell_vectors_in_the_plane_percent": [2.76, 2.76], "principal_strains_in_the_plane_percent": [2.76, 2.76], "strain_along_the_growth_percent": -1.82, "mean_bonds_A": {"Zr–O": 2.115, "Ti–O": 2.016}, "mean_B_O_B_angles_degrees": {"in the plane": 162.6, "across the plane": 158.2}, "electronic_permittivity_r2scan": 5.28, "share_of_exact_exchange": 0.189, "orbitals_of_the_edges_r2scan": {"valence": {"O 2p": 0.774, "Pb 6s": 0.199, "Pb 6p": 0.024}, "conduction": {"O 2p": 0.022, "Zr 4d": 0.217, "Ti 3d": 0.74, "Pb 6p": 0.016}}, "gap_eV": {"r²SCAN": 2.362, "HSE06": 3.24, "dielectric-dependent hybrid": 3.47, "that hybrid with spin–orbit coupling": 3.444}, "structure_before_relaxing_A": {"symbols": ["O", "O", "O", "O", "O", "O", "O", "O", "O", "O", "O", "O", "Zr", "Zr", "Zr", "Ti", "Sr", "Pb", "Sr", "Pb"], "cell": [[5.917, 0.0, 0.0], [0.0, 5.917, 0.0], [0.0, 0.0, 8.010996]], "positions": [[1.331325, 1.627175, -0.200276], [4.289825, 1.331325, 0.200276], [1.627175, 4.585675, -0.200276], [4.585675, 4.289825, 0.200276], [0.295848, 0.0, 2.002749], [2.662652, 2.9585, 2.002749], [1.331325, 1.627175, 4.205774], [4.289825, 1.331325, 3.805222], [1.627175, 4.585675, 4.205774], [4.585675, 4.289825, 3.805222], [-0.295848, 0.0, 6.008247], [3.254348, 2.9585, 6.008247], [0.0, 0.0, 0.0], [2.9585, 2.9585, 0.0], [0.0, 0.0, 4.005498], [2.9585, 2.9585, 4.005498], [2.9585, 0.0, 2.002749], [0.0, 2.9585, 2.002749], [2.9585, 0.0, 6.008247], [0.0, 2.9585, 6.008247]]}, "structure_after_relaxing_A": {"symbols": ["O", "O", "O", "O", "O", "O", "O", "O", "O", "O", "O", "O", "Zr", "Zr", "Zr", "Ti", "Sr", "Pb", "Sr", "Pb"], "cell": [[5.917, 0.0, 0.0], [0.0, 5.917, 0.0], [0.065138, 0.000437, 7.995186]], "positions": [[1.568864, 1.462342, 7.648399], [4.407508, 1.45625, 0.345577], [1.574629, 4.461187, 7.649609], [4.413273, 4.455095, 0.346788], [0.475001, -9.2e-05, 2.005557], [2.6632, 2.960375, 2.091959], [1.570858, 1.500118, 4.28906], [4.408324, 1.49724, 3.705819], [1.573814, 4.420197, 4.289367], [4.411279, 4.417319, 3.706126], [5.507136, 0.000529, 5.989629], [3.318938, 2.957061, 5.903227], [0.0, 0.0, 0.0], [2.9585, 2.9585, -0.0], [0.032569, 0.000218, 3.997593], [2.991069, 2.958718, 3.997593], [2.981884, -0.002833, 2.05367], [-0.245983, 2.958075, 2.060438], [3.000254, 0.00327, 5.941516], [0.31112, 2.959361, 5.934749]]}}, {"material": "BaZr₀.₂₅Hf₀.₇₅O₃", "is_an_ordered_model_of_an_alloy": true, "strains_along_the_cell_vectors_in_the_plane_percent": [0.0, 0.0], "principal_strains_in_the_plane_percent": [0.0, 0.0], "strain_along_the_growth_percent": 0.0, "mean_bonds_A": {"Zr–O": 2.1, "Hf–O": 2.089}, "mean_B_O_B_angles_degrees": {"in the plane": 180.0, "across the plane": 180.0}, "electronic_permittivity_r2scan": 4.37, "share_of_exact_exchange": 0.229, "orbitals_of_the_edges_r2scan": {"valence": {"O 2p": 1.0}, "conduction": {"Zr 4d": 0.45, "Hf 5d": 0.549}}, "gap_eV": {"r²SCAN": 4.028, "HSE06": 5.009, "dielectric-dependent hybrid": 5.566, "that hybrid with spin–orbit coupling": 5.509}, "structure_before_relaxing_A": {"symbols": ["O", "O", "O", "O", "O", "O", "O", "O", "O", "O", "O", "O", "Zr", "Hf", "Hf", "Hf", "Ba", "Ba", "Ba", "Ba"], "cell": [[5.917, 0.0, 0.0], [0.0, 5.917, 0.0], [0.0, 0.0, 8.368]], "positions": [[1.331325, 1.627175, -0.209198], [4.289825, 1.331325, 0.209198], [1.627175, 4.585675, -0.209198], [4.585675, 4.289825, 0.209198], [0.295853, 0.0, 2.092], [2.662647, 2.9585, 2.092], [1.331325, 1.627175, 4.393198], [4.289825, 1.331325, 3.974802], [1.627175, 4.585675, 4.393198], [4.585675, 4.289825, 3.974802], [-0.295853, 0.0, 6.276], [3.254353, 2.9585, 6.276], [0.0, 0.0, 0.0], [2.9585, 2.9585, 0.0], [0.0, 0.0, 4.184], [2.9585, 2.9585, 4.184], [2.9585, 0.0, 2.092], [0.0, 2.9585, 2.092], [2.9585, 0.0, 6.276], [0.0, 2.9585, 6.276]]}, "structure_after_relaxing_A": {"symbols": ["O", "O", "O", "O", "O", "O", "O", "O", "O", "O", "O", "O", "Zr", "Hf", "Hf", "Hf", "Ba", "Ba", "Ba", "Ba"], "cell": [[5.917, 0.0, 0.0], [0.0, 5.917, 0.0], [8e-06, -4.6e-05, 8.368309]], "positions": [[1.485457, 1.484314, 8.368249], [4.43266, 1.485414, 6.7e-05], [1.484348, 4.431541, 8.368243], [4.431551, 4.43264, 6.1e-05], [0.000118, -5.7e-05, 2.101528], [2.958368, 2.958419, 2.093725], [1.478855, 1.480178, 4.184202], [4.436831, 1.478809, 4.184112], [1.480177, 4.438145, 4.184197], [4.438153, 4.436776, 4.184107], [5.91689, 1.1e-05, 6.266782], [2.958641, 2.958535, 6.274585], [0.0, 0.0, 0.0], [2.9585, 2.9585, 0.0], [4e-06, -2.3e-05, 4.184155], [2.958504, 2.958477, 4.184155], [2.958436, 3.8e-05, 2.095312], [9.9e-05, 2.958542, 2.095282], [2.958572, -8.4e-05, 6.272998], [-9.1e-05, 2.958412, 6.273028]]}}], "superlattice": {"thicknesses_A": {"BaZr₀.₂₅Hf₀.₇₅O₃": 23.0, "Sr₀.₅Pb₀.₅Zr₀.₇₅Ti₀.₂₅O₃": 26.0}, "atoms_held": [1, 3, 6, 8, 11, 14, 17, 20, 23, 26, 29, 31, 34, 36, 39, 42, 45, 48, 51, 53, 56, 59, 63, 66, 70, 73, 76, 79, 82, 85, 89, 92, 95, 98, 102, 105, 108, 111, 115, 118], "structure_before_relaxing_A": {"symbols": ["O", "O", "O", "O", "O", "O", "O", "O", "O", "O", "O", "O", "O", "O", "O", "O", "O", "O", "O", "O", "O", "O", "O", "O", "O", "O", "O", "O", "O", "O", "O", "O", "O", "Zr", "Zr", "Zr", "Hf", "Hf", "Hf", "Hf", "Hf", "Hf", "Hf", "Hf", "Ba", "Ba", "Ba", "Ba", "Ba", "Ba", "Ba", "Ba", "Ba", "Ba", "Ba", "O", "O", "O", "O", "O", "O", "O", "O", "O", "O", "O", "O", "O", "O", "O", "O", "O", "O", "O", "O", "O", "O", "O", "O", "O", "O", "O", "O", "O", "O", "O", "O", "O", "O", "O", "O", "O", "O", "O", "Zr", "Zr", "Zr", "Zr", "Zr", "Zr", "Zr", "Zr", "Zr", "Zr", "Ti", "Ti", "Ti", "Sr", "Sr", "Sr", "Pb", "Pb", "Pb", "Sr", "Sr", "Sr", "Sr", "Pb", "Pb", "Pb"], "cell": [[5.917, 0.0, 0.0], [0.0, 5.917, 0.0], [0.21172, 0.001294, 48.997204]], "positions": [[1.697169, 1.485654, 48.997144], [1.485457, 1.484314, 8.368249], [1.485465, 1.484268, 16.736558], [4.432668, 1.485368, 8.368376], [4.432676, 1.485322, 16.736685], [1.69606, 4.432881, 48.997138], [1.484348, 4.431541, 8.368243], [1.484356, 4.431495, 16.736552], [4.431559, 4.432594, 8.36837], [4.431567, 4.432548, 16.736679], [5.917118, 5.916943, 2.101528], [5.917126, 5.916897, 10.469837], [5.917134, 5.916851, 18.838146], [2.958368, 2.958419, 2.093725], [2.958376, 2.958373, 10.462034], [2.958384, 2.958327, 18.830343], [1.478855, 1.480178, 4.184202], [1.478863, 1.480132, 12.552511], [1.478871, 1.480086, 20.92082], [4.436831, 1.478809, 4.184112], [4.436839, 1.478763, 12.552421], [4.436847, 1.478717, 20.92073], [1.480177, 4.438145, 4.184197], [1.480185, 4.438099, 12.552506], [1.480193, 4.438053, 20.920815], [4.438153, 4.436776, 4.184107], [4.438161, 4.43673, 12.552416], [4.438169, 4.436684, 20.920725], [5.91689, 5.917011, 6.266782], [5.916898, 5.916965, 14.635091], [2.958641, 2.958535, 6.274585], [2.958649, 2.958489, 14.642894], [2.958657, 2.958443, 23.011203], [-0.0, -0.0, -0.0], [5.917008, 5.916954, 8.368309], [5.917016, 5.916908, 16.736618], [2.958508, 2.958454, 8.368309], [2.958516, 2.958408, 16.736618], [5.917004, 5.916977, 4.184155], [5.917012, 5.916931, 12.552464], [5.91702, 5.916885, 20.920773], [2.958504, 2.958477, 4.184155], [2.958512, 2.958431, 12.552464], [2.95852, 2.958385, 20.920773], [2.958436, 5.917038, 2.095312], [2.958444, 5.916992, 10.463621], [2.958452, 5.916946, 18.83193], [5.917099, 2.958542, 2.095282], [5.917107, 2.958496, 10.463591], [5.917115, 2.95845, 18.8319], [2.958572, 5.916916, 6.272998], [2.95858, 5.91687, 14.641307], [5.916909, 2.958412, 6.273028], [5.916917, 2.958366, 14.641337], [5.916925, 2.95832, 23.009646], [1.520033, 1.461888, 24.664859], [1.585171, 1.462325, 32.660045], [1.650309, 1.462762, 40.655231], [4.423815, 1.456233, 25.357223], [4.488953, 1.45667, 33.352409], [4.554091, 1.457107, 41.347595], [4.407508, 1.45625, 0.345577], [1.525798, 4.460733, 24.666069], [1.590936, 4.46117, 32.661255], [1.656074, 4.461607, 40.656441], [4.42958, 4.455078, 25.358434], [4.494718, 4.455515, 33.35362], [4.559856, 4.455952, 41.348806], [4.413273, 4.455095, 0.346788], [0.491308, 5.916891, 27.017203], [0.556446, 5.917328, 35.012389], [0.621584, 5.917765, 43.007575], [2.679507, 2.960358, 27.103605], [2.744645, 2.960795, 35.098791], [2.809783, 2.961232, 43.093977], [1.587165, 1.500101, 29.300706], [1.652303, 1.500538, 37.295892], [1.717441, 1.500975, 45.291078], [4.424631, 1.497223, 28.717465], [4.489769, 1.49766, 36.712651], [4.554907, 1.498097, 44.707837], [1.590121, 4.42018, 29.301013], [1.655259, 4.420617, 37.296199], [1.720397, 4.421054, 45.291385], [4.427586, 4.417302, 28.717772], [4.492724, 4.417739, 36.712958], [4.557862, 4.418176, 44.708144], [5.458305, 5.917075, 23.006089], [5.523443, 5.917512, 31.001275], [5.588581, 5.917949, 38.996461], [5.653719, 0.001386, 46.991647], [3.335245, 2.957044, 30.914873], [3.400383, 2.957481, 38.910059], [3.465521, 2.957918, 46.905245], [5.933307, 5.916983, 25.011646], [5.998445, 5.91742, 33.006832], [6.063583, 5.917857, 41.002018], [2.974807, 2.958483, 25.011646], [3.039945, 2.95892, 33.006832], [3.105083, 2.959357, 41.002018], [2.9585, 2.9585, -0.0], [5.965876, 5.917201, 29.009239], [6.031014, 5.917638, 37.004425], [6.096152, 5.918075, 44.999611], [3.007376, 2.958701, 29.009239], [3.072514, 2.959138, 37.004425], [3.137652, 2.959575, 44.999611], [2.998191, 5.91415, 27.065316], [3.063329, 5.914587, 35.060502], [3.128467, 5.915024, 43.055688], [5.687324, 2.958058, 27.072084], [5.752462, 2.958495, 35.06727], [5.8176, 2.958932, 43.062456], [2.951423, 0.002816, 22.957976], [3.016561, 0.003253, 30.953162], [3.081699, 0.00369, 38.948348], [3.146837, 0.004127, 46.943534], [0.327427, 2.959344, 30.946395], [0.392565, 2.959781, 38.941581], [0.457703, 2.960218, 46.936767]]}, "structure_after_relaxing_A": {"symbols": ["O", "O", "O", "O", "O", "O", "O", "O", "O", "O", "O", "O", "O", "O", "O", "O", "O", "O", "O", "O", "O", "O", "O", "O", "O", "O", "O", "O", "O", "O", "O", "O", "O", "Zr", "Zr", "Zr", "Hf", "Hf", "Hf", "Hf", "Hf", "Hf", "Hf", "Hf", "Ba", "Ba", "Ba", "Ba", "Ba", "Ba", "Ba", "Ba", "Ba", "Ba", "Ba", "O", "O", "O", "O", "O", "O", "O", "O", "O", "O", "O", "O", "O", "O", "O", "O", "O", "O", "O", "O", "O", "O", "O", "O", "O", "O", "O", "O", "O", "O", "O", "O", "O", "O", "O", "O", "O", "O", "O", "Zr", "Zr", "Zr", "Zr", "Zr", "Zr", "Zr", "Zr", "Zr", "Zr", "Ti", "Ti", "Ti", "Sr", "Sr", "Sr", "Pb", "Pb", "Pb", "Sr", "Sr", "Sr", "Sr", "Pb", "Pb", "Pb"], "cell": [[5.917, 0.0, 0.0], [0.0, 5.917, 0.0], [0.21172, 0.001294, 48.997204]], "positions": [[1.606915, 1.567385, 48.913135], [1.485457, 1.484314, 8.368249], [1.4888, 1.486475, 16.709905], [4.432668, 1.485368, 8.368376], [4.438917, 1.485435, 16.771656], [1.875699, 4.624445, 48.896179], [1.484348, 4.431541, 8.368243], [1.492145, 4.433066, 16.68298], [4.431559, 4.432594, 8.36837], [4.440542, 4.429302, 16.751028], [5.983835, 5.901959, 2.114399], [5.917126, 5.916897, 10.469837], [6.018324, 5.875685, 18.823067], [2.866222, 2.977268, 2.104269], [2.958376, 2.958373, 10.462034], [2.8773, 2.985134, 18.816707], [1.497365, 1.451995, 4.224642], [1.478863, 1.480132, 12.552511], [1.531357, 1.449645, 20.980747], [4.453706, 1.503856, 4.156775], [4.436839, 1.478763, 12.552421], [4.480777, 1.496984, 20.755295], [1.444293, 4.411386, 4.238507], [1.480185, 4.438099, 12.552506], [1.513754, 4.447022, 21.044798], [4.407405, 4.458796, 4.169045], [4.438161, 4.43673, 12.552416], [4.442083, 4.455649, 20.847657], [5.889455, 5.92187, 6.27282], [5.916898, 5.916965, 14.635091], [2.974575, 2.955277, 6.279832], [2.958649, 2.958489, 14.642894], [3.161948, 2.804184, 22.958536], [-0.014109, 0.044491, 0.03016], [5.917008, 5.916954, 8.368309], [5.931807, 5.914665, 16.727963], [2.958508, 2.958454, 8.368309], [2.957566, 2.961681, 16.729592], [5.913338, 5.915434, 4.197345], [5.917012, 5.916931, 12.552464], [5.937294, 5.929754, 20.895921], [2.942002, 2.95981, 4.192785], [2.958512, 2.958431, 12.552464], [2.996662, 2.965322, 20.900915], [2.94683, 5.922407, 2.113263], [2.958444, 5.916992, 10.463621], [2.976917, 5.92107, 18.82251], [5.89257, 2.960218, 2.11736], [5.917107, 2.958496, 10.463591], [5.931321, 2.962646, 18.80501], [2.955743, 5.916663, 6.279182], [2.95858, 5.91687, 14.641307], [5.909525, 2.956955, 6.27956], [5.916917, 2.958366, 14.641337], [5.968534, 3.001338, 22.945625], [1.344653, 1.623926, 24.937778], [1.585171, 1.462325, 32.660045], [1.658483, 1.443426, 40.685277], [4.232805, 1.224843, 25.196732], [4.488953, 1.45667, 33.352409], [4.525736, 1.423286, 41.297469], [4.283391, 1.319161, 0.105631], [1.716043, 4.617473, 24.731234], [1.590936, 4.46117, 32.661255], [1.63564, 4.432506, 40.620087], [4.646656, 4.237824, 25.151189], [4.494718, 4.455515, 33.35362], [4.555142, 4.455211, 41.343895], [4.612808, 4.251522, 0.109307], [0.369418, 5.643934, 27.027835], [0.556446, 5.917328, 35.012389], [0.610322, 5.740269, 43.001289], [2.632428, 3.117436, 27.099694], [2.744645, 2.960795, 35.098791], [2.92181, 2.972532, 43.090859], [1.505238, 1.491796, 29.193051], [1.652303, 1.500538, 37.295892], [1.776902, 1.510216, 45.184571], [4.314518, 1.458787, 28.750988], [4.489769, 1.49766, 36.712651], [4.590481, 1.421799, 44.785155], [1.499089, 4.446077, 29.309195], [1.655259, 4.420617, 37.296199], [1.868319, 4.481255, 45.224313], [4.358625, 4.40108, 28.793318], [4.492724, 4.417739, 36.712958], [4.685859, 4.351783, 44.784907], [5.677975, 5.957664, 22.94692], [5.500734, 5.84632, 31.005275], [5.588581, 5.917949, 38.996461], [5.811641, -0.196885, 46.976941], [3.221618, 2.930208, 30.903494], [3.400383, 2.957481, 38.910059], [3.472209, 2.922768, 46.9117], [5.951621, 5.946545, 24.993959], [5.998445, 5.91742, 33.006832], [6.057123, 5.95643, 40.993251], [3.01065, 2.95303, 25.031406], [3.039945, 2.95892, 33.006832], [3.1029, 2.965582, 40.983885], [2.923851, 2.992473, -0.005099], [5.970025, 6.006587, 29.038458], [6.031014, 5.917638, 37.004425], [6.117072, 6.071234, 44.972103], [3.180114, 2.971094, 29.00102], [3.072514, 2.959138, 37.004425], [2.976468, 3.040809, 44.989729], [2.969005, 5.835809, 27.021734], [3.063329, 5.914587, 35.060502], [3.135981, 5.974372, 43.09021], [6.123893, 3.178429, 27.090364], [5.752462, 2.958495, 35.06727], [5.762145, 3.168365, 43.062459], [3.02331, 0.078141, 22.933315], [3.002551, 0.042064, 30.91605], [3.081699, 0.00369, 38.948348], [3.168129, 0.170521, 46.988401], [0.416459, 3.083486, 30.931737], [0.392565, 2.959781, 38.941581], [-0.084791, 3.26877, 46.925682]]}}, "run_times": ["r²SCAN relaxation of a strained layer in the DFT code, 4 runs (20 atoms): 77 to 129 s each on 16 vCPUs (Intel Xeon).", "r²SCAN bands and permittivity of a strained layer in the DFT code, 2 runs (20 atoms): 205 to 308 s each on 16 vCPUs (Intel Xeon).", "r²SCAN, HSE06, dielectric-dependent hybrid and spin–orbit levels of a strained layer in the DFT code, 2 runs (20 atoms): 291 to 412 s each on 16 vCPUs (Intel Xeon).", "r²SCAN relaxation of the superlattice (120 atoms): 817 s on 16 vCPUs (Intel Xeon)."]}